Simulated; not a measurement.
{"formula": "Eu3SbO7", "space_group": "Cmcm", "property": "electric field gradients and quadrupole couplings", "method": {"name": "r²SCAN", "program": "dft", "known_error": "In our tests on 74 crystals, none a known magnet or with a U, 83 quadrupole couplings lay typically 10% from the measured ones, but small ones can be far off, and in four salts with nearly degenerate d orbitals Fe's Mössbauer splittings were mostly 1.6 to 3 times too large."}, "notes": ["The gradients are for atoms at rest. Vzz is the tensor's principal value of largest size. A coupling is the size of eQVzz/h, for the isotope's tabulated quadrupole moment Q (Stone, IAEA, INDC(NDS)-0833, 2021). A site's number counts its element's sites in the structure's order.", "Spin–orbit coupling is left out, which can move the gradients at and beside Eu and Sb. In our tests it moved some heavy elements' by next to nothing, and Bi's in Bi₂Se₃ by over half.", "The gradients are those of the magnetic state, whose order, uneven filling of the orbitals or slight distortion can give a site a gradient or an asymmetry that the structure's symmetry forbids. Where it makes a site's atoms differ, the largest is given. An NQR line leaves out the hyperfine field of that order, which would split it.", "The remaining notes are on the crystal's structure and ground state.", "r²SCAN puts Eu's filled 4f levels too high, which narrows the gap of a compound of divalent Eu or closes it, and its volume can be 5% too small. It also binds trivalent Eu too weakly, by about 0.6 eV for each Eu atom beyond its usual error, in our test against measurement.", "Beside the open 4f shell of trivalent Ce, Eu or Yb, the gap in r²SCAN usually opens at the 4f levels, and was 4 to 8 times too narrow in our tests on five oxides.", "r²SCAN can choose the wrong magnetic order, or give one to a crystal that really has none."], "caution": "Some of these results are doubtful; see the notes after them.", "structure": {"cell": {"a": 7.468, "b": 10.716, "c": 7.624}, "sites": [["Eu", "4a", 0, 0, 0], ["Eu", "8g", 0.236, 0.2654, 0.25], ["Sb", "4b", 0, 0.5, 0], ["O", "4c", 0, 0.1362, 0.25], ["O", "4c", 0, 0.438, 0.25], ["O", "4c", 0, 0.8717, 0.25], ["O", "16h", 0.1947, 0.3768, 0.528]], "relaxed_in": "r²SCAN", "starting_structure": "a calculated one from the Materials Project"}, "values": {"sites": {"Eu1": {"Vzz_1e21_V_per_m2": null}, "Eu2": {"Vzz_1e21_V_per_m2": null}, "Sb": {"Vzz_1e21_V_per_m2": 13.1, "asymmetry": 0.36, "Vzz_axis": "along c", "isotope": "121Sb", "quadrupole_coupling_size_MHz": 173, "highest_NQR_line_MHz": 50.5}, "O1": {"Vzz_1e21_V_per_m2": -1.39, "asymmetry": 0.06, "isotope": "17O", "quadrupole_coupling_size_MHz": 0.86, "highest_NQR_line_MHz": 0.258}, "O2": {"Vzz_1e21_V_per_m2": 7.85, "asymmetry": 0.95, "isotope": "17O", "quadrupole_coupling_size_MHz": 4.86, "highest_NQR_line_MHz": 1.3}, "O3": {"Vzz_1e21_V_per_m2": 0.185, "asymmetry": 0.87, "isotope": "17O", "quadrupole_coupling_size_MHz": 0.114, "highest_NQR_line_MHz": 0.031}, "O4": {"Vzz_1e21_V_per_m2": 8.13, "asymmetry": 0.12, "isotope": "17O", "quadrupole_coupling_size_MHz": 5.03, "highest_NQR_line_MHz": 1.5}}}, "ground_state": {"method": "r²SCAN", "program": "dft", "energy_above_hull_meV_per_atom": 0, "magnetic_order": "ferromagnetic"}, "notes_on_the_results": {"notes": ["In 10²¹ V/m², Vzz comes out as −15.1 (asymmetry 0.37) at Eu1 and +11.1 (asymmetry 0.59) at Eu2. That isn't given as a value, since the f shell isn't half full, and this calculation can't be relied on for which of its orbitals are filled.", "By Löwdin's projections, Sb's p orbital along the axis of Vzz holds 0.57 electrons, and the two across it 0.59 each on average. These counts move charge from anions to cations, so they compare only between sites with like neighbours, and to about 0.03 electron. In our tests an imbalance of under 0.2 electron followed the gradient poorly.", "Where the asymmetry is near 1, Vzz's sign and axis say little.", "The remaining notes are on the crystal's structure and ground state.", "Its Eu has a moment of about 6 μB, which marks it as trivalent, or nearly so. The real trivalent ion has no moment in its ground state, since its orbital moment, which is left out here, cancels its spin. r²SCAN also puts its one empty majority-spin 4f level at or just above the Fermi level, which closes any real gap or makes it far too narrow."]}, "run_times": {"this_property": ["r²SCAN single point with electric field gradients (22 atoms, 192 k-points, spin-polarised): 92 s on 16 vCPUs (AMD EPYC).", "r²SCAN single point (22 atoms, 192 k-points, spin-polarised): 90 s on 16 vCPUs (AMD EPYC).", "Together these used 49 vCPU-minutes."]}}